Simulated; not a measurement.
{"formula": "SrIn2NpCl8", "space_group": "P2/m", "property": "plasma frequency and Fermi velocity", "method": {"name": "r²SCAN+rVV10", "program": "The DFT code and BoltzTraP2 26.3.1", "known_error": "In our tests on 28 metals, its plasma frequencies missed the measured ones by 13% in the median and were mostly too high, most of all in the magnets Fe and FeSn, at 1.7 and 2.6 times the measured."}, "notes": ["BoltzTraP2 interpolated the bands from 497 irreducible k-points. The sums over the Fermi surface are at 300 K, without spin–orbit coupling. The plasma frequency is Drude's, unscreened. All electrons are taken to have one mean free path λ, which isn't calculated. Correlations that make electrons heavier are left out.", "In reality an actinide's 5f bands are much changed by spin–orbit coupling and by correlation, which are left out, so these figures are only a rough guide wherever those bands reach the Fermi level.", "These are the figures of the magnetic order that is given, and can change much with that order.", "The remaining notes are on the crystal's structure and ground state.", "A partly filled 5f shell has several states in r²SCAN, and a calculation can end in one that is up to 0.1 eV per atom above the lowest, with another gap and another ranking of the magnetic orders. In our tests, r²SCAN's volumes for metals with moments on uranium, plutonium or americium ran from 6% too small to 15% too large.", "The ground state's moments on neptunium are the spins alone, without the orbital moments that spin–orbit coupling brings. The real moments on neptunium, and their order, may be quite different, and in many such metals they vanish.", "Without a U, r²SCAN+rVV10 can turn an insulating oxide or halide with moments into a metal.", "r²SCAN+rVV10 can give a metal moments that are too large, or that the real one lacks, and can choose the wrong order."], "caution": "The crystal's structure or ground state is in some doubt; see the notes after the results.", "values": {"plasma_frequency_eV": 1.19, "rms_fermi_velocity_1e5_m_per_s": 2.17, "resistivity_times_mean_free_path_1e-16_ohm_m2": 78.3, "lowest_plasma_frequency_eV": 0.81, "highest_plasma_frequency_eV": 1.56, "resistivity_times_mean_free_path_along_best_axis_1e-16_ohm_m2": 49.8, "resistivity_times_mean_free_path_along_worst_axis_1e-16_ohm_m2": 153, "spin_polarisation_of_current_percent": 81}, "structure": {"cell": {"a": 4.829, "b": 9.717, "c": 6.978, "beta": 89.99}, "sites": [["Sr", "1a", 0, 0, 0], ["In", "2l", 0.5, 0.2444, 0.5], ["Np", "1b", 0, 0.5, 0], ["Cl", "2m", 0.501, 0, 0.2496], ["Cl", "2n", 0.4966, 0.5, 0.2288], ["Cl", "4o", -0.0021, 0.2637, 0.7634]], "relaxed_in": "r²SCAN+rVV10", "starting_structure": "a calculated one from the Alexandria database"}, "ground_state": {"method": "r²SCAN+rVV10", "program": "dft", "energy_above_hull_meV_per_atom": 122, "magnetic_order": "ferromagnetic", "kind_of_order_is_decided_in_this_method": false}, "notes_on_the_results": {"notes": ["The plasma frequency is 1.56 eV at 8° from c, 1.09 at 8° from the normal to the bc plane and 0.81 along b, with a root mean square of 1.19.", "The resistivity times λ is 49.8 × 10⁻¹⁶ Ω m² at 8° from c, 85.5 at 8° from the normal to the bc plane and 153 along b, with a harmonic mean of 78.3.", "The mean plasma frequency is 1.13 eV for the majority spin and 0.37 eV for the minority spin, which add in squares. In these sums the two spins have 0.25 and 0.07 states per eV and atom, with root-mean-square velocities of 2.33 and 1.45 × 10⁵ m/s. With one relaxation time, the current's spin polarisation is 81%, in favour of the majority spin.", "The remaining notes are on the crystal's structure and ground state.", "The crystal's relaxation moved far from the starting structure.", "The crystal's structure is within 0.1 Å of space group Pmmm.", "The crystal's strongest bonds, judged by their lengths, formed layers before its relaxation, and now form a three-dimensional network.", "The magnetic order is undecided, since the lowest states are too close to rank with confidence.", "The magnetic order is in doubt, since the runs that ranked the orders may have filled the orbitals differently.", "The ground state's Fermi level lies about 0.3 eV below a gap of about 1.2 eV, with 1 hole between them for every 12 atoms. DFT can miss strong correlation in the 5f bands of neptunium, so the real states at the Fermi level may be quite different."]}, "run_times": {"this_property": ["r²SCAN+rVV10 single point with band energies, 5 runs (12 atoms, 280 k-points, spin-polarised): from 86 s to 3.5 min (both of those: bands at 320 k-points) on 16 vCPUs, summing to 13 min.", "BoltzTraP2, band interpolation and Boltzmann transport, 3 runs (12 atoms, 6 bands): from 2 s (78 irreducible k-points) to 5 s (497 irreducible k-points) on 4 vCPUs (AMD EPYC), summing to 10 s.", "Together these used 3.5 vCPU-hours."]}}